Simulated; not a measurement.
{"formula": "La2Ni3PtSn4", "space_group": "P-4m2", "property": "Bader charges", "method": {"name": "r²SCAN, with Bader's analysis of the density", "program": "our DFT code", "known_error": "In our tests on over 100 crystals, our DFT code's and VASP's mean charges of an element differed by 0.01 e in the median, and by about 0.3 e at most, in perchlorates, where our DFT code's match a calculation with all the electrons."}, "notes": ["Sites are numbered by element in the order of the structure's list, and are given only where an element's atoms differ by 0.05 e or more.", "A Bader charge is not an oxidation state: in a salt it's usually smaller, and in an alloy it also counts how the atoms share the space.", "Our own script averages the atoms' charges, and gives any maximum of the density on a bond between two like atoms of a non-metal or metalloid to those atoms.", "Electrons between the atoms, as in an electride, count as an atom's unless the density has a maximum there.", "The values leave out spin–orbit coupling."], "structure": {"cell": {"a": 4.507, "c": 10.281}, "sites": [["La", "2g", 0, 0.5, 0.2438], ["Ni", "1a", 0, 0, 0], ["Ni", "2g", 0, 0.5, 0.6215], ["Pt", "1b", 0.5, 0.5, 0], ["Sn", "1c", 0.5, 0.5, 0.5], ["Sn", "1d", 0, 0, 0.5], ["Sn", "2g", 0, 0.5, 0.8659]], "relaxed_in": "r²SCAN", "starting_structure": "a calculated one from the Alexandria database"}, "values": {"mean_charges_e": {"La": 1.55, "Ni": -0.58, "Pt": -1.27, "Sn": -0.03}, "charges_of_unlike_sites_e": {"Ni1": -0.37, "Ni2": -0.68, "Sn1": -0.09, "Sn2": -0.08, "Sn3": 0.03}, "mean_basin_volumes_Å3": {"La": 22.4, "Ni": 16.8, "Pt": 24.2, "Sn": 22.3}}, "ground_state": {"method": "r²SCAN", "program": "our DFT code", "energy_above_hull_meV_per_atom": 18, "magnetic_order": "none"}, "run_times": {"this_property": ["Our DFT code, r²SCAN single point with Bader charges (10 atoms, 432 k-points): 60 s on 4 vCPUs (AMD EPYC)."]}}